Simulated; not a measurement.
{"formula": "La2NiRh3Sn4", "space_group": "P-4m2", "property": "optical response and colour of a metal", "method": {"name": "r²SCAN", "program": "dft", "known_error": "In our tests on 21 metals, its reflectance near 633 nm missed the measured one by 4 percentage points in the median, but by 19 to 28 in copper, TiN and AuAl₂, and in an earlier test by 38 in VN."}, "notes": ["The spectrum is that of independent particles, without local fields or spin–orbit coupling. The free electrons' damping isn't calculated, but taken as 0.1 eV. The transitions between bands are smeared by 0.1 eV, and their lifetimes, which would smooth peaks and dips, are left out.", "A reflectance is a flat surface's at normal incidence, and the colour is that of its mirror reflection in daylight. They and ε are means over polarisations. The film is free-standing and has that mean ε, and the sunlight is AM1.5G. The sphere is far smaller than the wavelength, and a value for a range is a mean over photon energy.", "r²SCAN misplaces the f levels of La, so the transitions from or to them are unreliable.", "The lowest plasmon is taken as the first energy at which ε₁ rises through zero with an ε₂ under 2, or under 5 if that zero is sharp. The strongest peak of energy loss can lie far higher. Over 8 eV ε₁ often grazes zero, so the plasmon can be many eV wide, and another zero could have counted. Its energy hasn't been tested against measurement."], "values": {"unscreened_plasma_energy_of_free_electrons_eV": 4.0, "least_unscreened_plasma_energy_over_polarisations_eV": 2.34, "polarisation_of_plasmon_and_onset": "across c", "lowest_plasmon_eV": 13.42, "interband_onset_eV": null, "reflectance_percent": {"450 nm": 40, "550 nm": 49, "633 nm": 48, "650 nm": 48}, "permittivity_at_633_nm": {"ε1": -1.2, "ε2": 12}, "interband_ε2": {"0.5 eV": 78, "0.75 eV": 46, "1 eV": 29, "1.25 eV": 16, "1.5 eV": 14, "2 eV": 12, "3 eV": 8.1, "5 eV": 7.4}, "plasmonic_quality_−ε1/ε2_at_633_nm": 0.1, "colour_CIELAB": {"L*": 75, "a*": -4, "b*": 8, "C*": 9}, "sunlight_absorbed_by_an_opaque_piece_percent": 42, "daylight_through_a_10_nm_film_percent": 35, "width_of_hyperbolic_range_eV": 0.0, "absorption_of_a_small_sphere_in_water_um2_per_um3": {"400 to 700 nm": 24, "700 to 1350 nm": 7.8}, "mean_interband_ε2_from_800_to_2500_nm": 32}, "structure": {"cell": {"a": 4.576, "c": 10.339}, "sites": [["La", "2g", 0, 0.5, 0.2426], ["Ni", "1a", 0, 0, 0], ["Rh", "1b", 0.5, 0.5, 0], ["Rh", "2g", 0, 0.5, 0.6301], ["Sn", "1c", 0.5, 0.5, 0.5], ["Sn", "1d", 0, 0, 0.5], ["Sn", "2g", 0, 0.5, 0.8805]], "relaxed_in": "r²SCAN", "starting_structure": "a calculated one from the Alexandria database"}, "ground_state": {"method": "r²SCAN", "program": "dft", "energy_above_hull_meV_per_atom": 35, "magnetic_order": "none"}, "notes_on_the_results": {"notes": ["The free electrons' plasma energy is 4.00 eV (4.6 across c and 2.3 along c). The plasmon is given for light polarised across c, where the crystal conducts best. That polarisation's ε₁ first rises through zero at 2.78 eV, but with an ε₂ of 7.6 that is too damped to count as a plasmon. The lowest zero that is sharp, or has little loss, is the plasmon at 13.42 eV.", "Up to 8 eV, the mean ε₂ of the transitions between bands has a local peak of 9.6 at 4.1 eV. For light polarised across c, the ε₂ of the transitions between bands is already over 1 at 0.3 eV, the lowest energy that is looked at, so no onset is given. A clear window, in which it stays under 1 just above the plasmon, is looked for only where the plasmon lies under 5 eV.", "At 633 nm, by axis, ε is −2.0 + 13i across c and 0.31 + 10i along c. Depending on the polarisation, it reflects 50% across c and 42% along c, a contrast of 8 points.", "The absorption of a small sphere of it in water has no strong, clear peak between 0.5 and 5 eV, but rises to 55 μm² per μm³ by 5 eV. The sphere's plasmon needs ε₁ near −3.5 and a small ε₂.", "From 4.26 eV to 5.85 eV, ε₁ is negative for one polarisation and positive for another, and that is the widest of several such stretches. But to count as hyperbolic it has to be larger in size than ε₂ in both, and no such range is 0.05 eV wide. Within that stretch it comes nearest at 5.32 eV, where ε is 1.8 + 8.6i across c and −1.4 + 6.9i along c."]}, "run_times": {"this_property": ["r²SCAN single point with independent-particle optics (10 atoms, 294 k-points, 147-point k-mesh for the optics, 184 bands, k·p interpolation between the k-points): 1.7 min on 4 vCPUs (AMD EPYC)."]}}